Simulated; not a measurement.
{"formula": "Ca3Ag4Si2", "space_group": "C2/m", "property": "relaxed structure and formation energy", "method": {"name": "r²SCAN", "program": "dft", "known_error": "On alloys and other crystals with few anions or none in our tests, it missed measured formation enthalpies by 0.05 eV per atom and volumes by 1.5% on average. Its competing phases and elements may have used any of our builds. Put on one zero, their energies agreed within 0.13 meV per atom in nine of ten, but about one magnetic run in fifty ended in another state."}, "notes": ["A learned potential took the relaxation's first steps, and DFT finished it. No distortion of lower symmetry was looked for, except any that an order of spins or orbitals brings, so the crystal may be unstable against one.", "The hull is built from a list of measured and predicted phases of these elements, in the same method. Most of those were relaxed by a learned potential and then loosely by DFT, which in a few left the potential's cell as it was.", "In our tests the cohesive energies of 22 transition metals missed by 0.4 eV per atom on average, and a compound carries its elements' errors in proportion.", "The states at the Fermi level are averaged over about 0.1 eV.", "A label such as Ca1 counts that element's sites, in the structure's order.", "The formation energy is relative to fcc Ca, fcc Ag and diamond Si.", "Our list of phases has no other structure of this formula, so none was compared."], "structure": {"cell": {"a": 10.951, "b": 4.493, "c": 8.67, "beta": 107.79}, "sites": [["Ca", "2a", 0, 0, 0], ["Ca", "4i", 0.3296, 0, 0.3405], ["Ag", "4i", 0.0557, 0, 0.3756], ["Ag", "4i", 0.2929, 0, 0.9387], ["Si", "4i", 0.4052, 0, 0.723]], "relaxed_in": "r²SCAN", "before_relaxation": {"source": "a calculated one from the Alexandria database", "space_group": "C2/m", "cell": {"a": 10.942, "b": 4.55, "c": 8.731, "beta": 110.12}, "sites": [["Ca", "2a", 0, 0, 0], ["Ca", "4i", 0.3316, 0, 0.3395], ["Ag", "4i", 0.0591, 0, 0.3787], ["Ag", "4i", 0.2969, 0, 0.9428], ["Si", "4i", 0.406, 0, 0.7264]]}}, "values": {"formation_energy_eV_per_atom": -0.315, "energy_above_hull_meV_per_atom": 74, "cohesive_energy_eV_per_atom": 3.32, "band_gap_eV": 0.0, "states_at_fermi_level_per_eV_per_atom": 0.52, "unenhanced_sommerfeld_coefficient_mJ_per_K2_per_mol_of_atoms": 1.22, "density_g_per_cm3": 4.97, "volume_Å3_per_atom": 22.57, "magnetic_order": "none", "dimensions_of_bonding": 3, "is_polar": false, "nearest_neighbours_Å": {"Ag–Si": 2.49, "Ca–Ag": 3.11}, "neighbours": {"Ca1": "8 Ag (6 at 3.12 and 2 at 3.41 Å) and 4 Si at 3.22 Å", "Ca2": "8 Ag at 3.11 to 3.38 Å and 4 Si (1 at 3.12, 1 at 3.16 and 2 at 3.33 Å)", "Ag1": "2 Si at 2.49 Å (129° apart), 1 Ag at 2.78 Å and 6 Ca (1 at 3.11, 1 at 3.12 and 4 at 3.29 Å)", "Ag2": "1 Si at 2.53 Å, 2 Ag at 2.77 Å and 6 Ca at 3.12 to 3.41 Å", "Si": "3 Ag (2 at 2.49 and 1 at 2.53 Å) and 6 Ca at 3.12 to 3.33 Å"}, "shortest_distances_of_other_pairs_Å": {"Ca–Ca": 3.9}, "lowest_mixture_of_other_formulas": [{"formula": "Ca3AgSi3", "space_group": "C2/m", "share_of_atoms": 0.518, "formation_energy_eV_per_atom": -0.544, "structure_is_by_analogy": true}, {"formula": "Ca2Ag7", "space_group": "Cmcm", "share_of_atoms": 0.444, "formation_energy_eV_per_atom": -0.218, "structure_is_from": "the Materials Project"}, {"formula": "CaAg2", "space_group": "Imma", "share_of_atoms": 0.037, "formation_energy_eV_per_atom": -0.28, "structure_is_from": "the Materials Project"}], "energy_above_that_mixture_meV_per_atom": 74}, "notes_on_the_results": {"notes": ["No lower state came from starting with parallel or opposed spins."]}, "run_times": {"relaxation_and_ground_state": ["The learned potential PET-MAD, first guess at the structure, which DFT may not use (9 atoms): 15 s on 4 vCPUs (AMD EPYC).", "r²SCAN single point, 3 runs (9 atoms): from 13 s (192 k-points, light settings) to 29 s (180 k-points, light settings) on 4 vCPUs (Intel Xeon), summing to 57 s.", "r²SCAN single point, 9 runs: from 6 s (9 atoms, 180 k-points, spin-polarised, light settings) to 29 s (18 atoms, 90 k-points, spin-polarised, light settings) on 16 vCPUs, summing to 2.1 min.", "r²SCAN relaxation (9 atoms, 200 k-points, 7 steps): 10 s on 16 vCPUs (AMD EPYC).", "r²SCAN single point with band energies (9 atoms, 240 k-points, bands at 264 k-points): 12 s on 16 vCPUs (AMD EPYC).", "Together these used 45 vCPU-minutes."]}}